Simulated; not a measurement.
{"capacitor": "A film of wurtzite AlN (0001), 8 cation planes thick, at the polar bulk's lattice, between Nb(111) electrodes", "model": "It's a periodic stack at 0 K, which starts as one domain with abrupt, coherent interfaces, though the search may move their outermost anions. One slab of the electrode joins the film's top to the next image's bottom, which shorts the capacitor. The cell's area is 58.3 Å², each plane has 7 of the film's cations, and the electrodes are strained onto it. Unless a change is named, the film starts stoichiometric, in whole bilayers. Polarisation is counted from the flat, layered form's, so it points to the metal-polar face.", "method": "Plane-wave PAW DFT in VASP 6.6.1 at 520 eV, with 4 irreducible k-points, Gaussian smearing of 0.15 eV and no spin. For each face the learned potential PET-MAD proposed structures, from a basin-hopping search of the registry and the outermost atoms' places, at one orientation of the electrode. Where it found several low ones, they were ranked by three DFT steps each, in a film of 6 cation planes whose middle was held as in the bulk. The whole stack's atoms and its third cell vector were then relaxed in r²SCAN+rVV10, with PET-MAD proposing the steps. Every other method is a single point on that structure. A barrier is the distance from the Fermi level to the film's band edge, extrapolated to its outermost cations along the straight line of the electrostatic potential at its middle's atoms, whose slope is the field. In a polar (001) fluorite that line is fitted with a tail from each face, which falls to 31% a plane, so its field is the one that the middle would have without the faces' distortions. r²SCAN+rVV10's edges are those of a crystal that repeats the film's middle, on a Γ-centred mesh and without spin–orbit coupling. Each other method's edges are those, moved by its difference from r²SCAN+rVV10 in the bulk. r²SCAN+rVV10, PBEsol, LDA and RPBE, whose gaps are too small, are each self-consistent in the whole stack, as is TASK, whose gap is wider. The values with HSE06's edges keep r²SCAN+rVV10's potential and Fermi level in the stack. The polarisation is the Berry phase of the crystal that repeats the middle, and the displacement field adds the electrons' response to the film's field, by PBEsol's optical permittivity. A layer's offset is null where it lacks a fifth or more of the bulk's anions. A contact is a pair within 1.2 times the sum of its covalent radii, and isn't a bond where anions lie between two metals.", "known_errors": "These ideal interfaces miss our marks against measured ones, which are rough, oxidised and full of defects. Our 52 barriers with HSE06's edges are a mean of 0.6 eV (28%) off, counting three that we couldn't calculate as wholly wrong, and their changes between electrodes 0.47 eV (94%), with 71% of signs right. In GaN the Fermi level always came out too near the valence band, by up to 1.2 eV. In our own tests, HSE06 in the whole stack differed from its edges alone by a mean of 0.15 eV, and by up to 0.7 (25%). An electrode twice as thick moved two stacks' barriers by up to 0.07 eV (3%), and Quantum ESPRESSO matched VASP's PBEsol barriers to a mean of 0.01 eV (under 1%). The barriers' changes on switching also miss our mark. Eight are a mean of 0.7 eV (130%) from measured ones, which is worse than guessing no change. SrRuO₃'s screening length on BaTiO₃ is 2.1 and 3.4 times two measured ones. An electrode twice as thick moved two stacks' changes by 0.05 eV (14 and 10%). Faces of nearly the same energy can have very different barriers, and the search can miss a lower one. Between HfO₂, Hf₀.₅Zr₀.₅O₂ and ZrO₂ on one electrode, beyond the usual shift between those films, 30% of the barriers differed by over 0.25 eV (14% of their mean), and the worst by 2.5 eV, which can reverse the change on switching. So such a difference may come from the face that was found, and not from the film or electrode.", "numerical_checks": "The relaxation took 4 DFT points, and left a largest force of 0.025 eV/Å. A single point with spin ended with no moment over 0.05 µB. A finer k-mesh moves PBEsol's barriers by up to 0.002 eV (0.0% of its gap), and the voltage across the film from 0.189 to 0.190 V (by 1%).", "the_film's_bulk": {"lattice": "stress-free", "atoms_in_its_cell": 4, "that_cell's_r²SCAN+rVV10_edges_A": [3.101, 3.101, 4.968], "angles_deg": [90.0, 90.0, 120.0], "gaps_eV": {"r²SCAN+rVV10": 4.93, "PBEsol": 4.22, "LDA": 4.32, "RPBE": 4.34, "TASK": 6.01, "HSE06": 5.67}, "the_polar_phase's_r²SCAN+rVV10_polarisation_across_the_film_uC_per_cm2": 135.2, "its_PBEsol_optical_permittivity": 4.7}, "the_electrodes": {"crystal": "bcc Nb", "face": "Nb(111)", "r²SCAN+rVV10_bulk_a_b_c_A": [3.295, 3.295, 3.295], "principal_strains_to_fit_the_film_percent": [1.6, 1.6], "atomic_planes": 9, "atoms_in_its_first_plane": {"Nb": 3}}, "on_switching": {"about": "The downward state is the upward one inverted. Each polarity has its own lowest interfaces, so these include any change in their bonding or registry, which a real electrode may not follow. The effective screening length is ε₀ times the barrier's change over the displacement field's, and is negative where that bonding outweighs the imperfect screening.", "either_electrode": {"electron_barrier_with_the_polarisation_pointing_away_less_towards_it_eV": {"r²SCAN+rVV10": -0.22, "PBEsol": -0.19, "LDA": -0.17, "RPBE": -0.2, "TASK": -0.28, "the_methods_agree_in_sign": "yes", "PBEsol_on_a_finer_k-mesh": -0.19}, "r²SCAN+rVV10_effective_screening_length_A": -0.007}}, "polarised_upwards": {"outcome": "It stays polar, with 100% of the bulk's polarisation across its middle.", "between_the_outermost_cation_planes_A": 17.45, "barriers_at_the_bottom_and_top_eV": {"HSE06's edges on r²SCAN+rVV10's line-up": {"for_electrons": [2.55, 2.77], "for_holes": [3.12, 2.9]}, "r²SCAN+rVV10": {"for_electrons": [2.46, 2.68], "for_holes": [2.47, 2.26]}, "PBEsol": {"for_electrons": [2.02, 2.21], "for_holes": [2.2, 2.01]}, "LDA": {"for_electrons": [2.12, 2.29], "for_holes": [2.21, 2.04]}, "RPBE": {"for_electrons": [2.1, 2.3], "for_holes": [2.24, 2.04]}, "TASK": {"for_electrons": [3.21, 3.49], "for_holes": [2.8, 2.53]}, "PBEsol_on_a_finer_k-mesh": {"for_electrons": [2.02, 2.21], "for_holes": [2.2, 2.01]}}, "upward_field_in_the_film_MV_per_cm": {"r²SCAN+rVV10": 1.2, "PBEsol": 1.1, "LDA": 0.9, "RPBE": 1.2, "TASK": 1.6}, "r²SCAN+rVV10_in_the_middle": {"upward_polarisation_of_its_structure_at_no_field_uC_per_cm2": 135.7, "upward_displacement_field_uC_per_cm2": 136.2, "strain_across_the_film_percent": 0.0}, "r²SCAN+rVV10_cation_planes_from_the_bottom": {"height_A": [0.0, 2.48, 4.96, 7.45, 9.93, 12.42, 14.91, 17.45], "cations'_offset_above_their_layer's_anions_A": [0.61, 0.59, 0.59, 0.59, 0.59, 0.59, 0.59, 0.63], "that_offset_in_the_bulk_A": [0.59, 0.59, 0.59, 0.59, 0.59, 0.59, 0.59, 0.59], "states_at_the_Fermi_level_per_eV_and_cation": [0.0071, 0.00077, 8.1e-05, 1.6e-05, 6.3e-05, 0.00037, 0.0033, 0.019], "cations'_mean_Bader_charge_e": [2.38, 2.4, 2.4, 2.4, 2.4, 2.4, 2.4, 1.89]}, "r²SCAN+rVV10_interfaces": {"bottom": {"outermost_cations_to_the_electrode's_first_plane_A": 2.39, "that_plane's_buckling_A": 0.27, "outermost_non-metals'_heights_beyond_those_cations_A": {"N": [0.5, 0.58, 0.58, 0.58, 0.67, 0.67, 0.67]}, "contacts_from_the_film_to_the_electrode": [{"pair": "N–Nb", "per_nm2": 17.2, "shortest_and_mean_A": [2.03, 2.36]}, {"pair": "Al–Nb", "per_nm2": 22.3, "shortest_and_mean_A": [2.52, 3.06]}], "Bader_charge_of_the_electrode's_nearer_half_e_per_nm2": 4.87, "outermost_non-metals'_mean_Bader_charges_e": {"N": -2.23}, "search": "PET-MAD relaxed 192 structures, and DFT tried 4. In J/m² over the chosen one they had 0.00, 0.03, 0.05, 0.08 in r²SCAN+rVV10, roughly, and 0.00, 0.02, 0.07, 0.10 on PET-MAD."}, "top": {"outermost_cations_to_the_electrode's_first_plane_A": 2.01, "that_plane's_buckling_A": 0.0, "outermost_non-metals'_heights_beyond_those_cations_A": {"N": [-0.7, -0.7, -0.69, -0.69, -0.55, -0.55, -0.55]}, "contacts_from_the_film_to_the_electrode": [{"pair": "N–Nb", "per_nm2": 5.1, "shortest_and_mean_A": [2.56, 2.57]}, {"pair": "Al–Nb", "per_nm2": 25.7, "shortest_and_mean_A": [2.65, 2.9]}], "the_film_is_reconstructed_here": "Its outermost cations lie up to 1.8 Å from the bulk's sites.", "Bader_charge_of_the_electrode's_nearer_half_e_per_nm2": -0.63, "outermost_non-metals'_mean_Bader_charges_e": {"N": -2.4}, "search": "PET-MAD relaxed 192 structures, and DFT tried 4. In J/m² over the chosen one they had 0.00, 0.19, 0.12, 0.09 in r²SCAN+rVV10, roughly, and 0.00, 0.15, 0.20, 0.23 on PET-MAD."}}, "r²SCAN+rVV10_structure": {"formula": "N56Al56Nb27", "cell_A": [[-1.55, 8.056, 0.0], [-7.752, 2.685, 0.0], [-0.004, -0.028, 28.84]], "only_these_atoms_are_printed": "those from 0.7 Å inside the outermost cations' planes to 3.7 Å outside", "atoms_x_y_z_A": "Nb -5.76 8.12 -2.81; Nb -2.61 4.36 -2.80; Nb -7.14 3.60 -2.80; Nb -7.76 6.26 -2.53; Nb -4.66 2.68 -2.37; Nb -3.10 7.15 -2.26; N -6.18 3.51 -0.67; N -3.17 3.57 -0.67; N -6.17 8.99 -0.67; N -1.51 0.81 -0.58; N -4.62 6.33 -0.58; N -1.64 6.25 -0.58; N -7.76 6.25 -0.50; Al -6.14 5.35 -0.09; Al -7.78 8.11 -0.09; Al -1.60 2.62 -0.09; Al -9.28 10.71 0.04; Al -3.15 5.34 0.04; Al -4.65 8.08 0.04; Al -4.66 2.67 0.15; N -1.59 8.05 16.75; N -3.08 5.39 16.75; N -4.64 8.02 16.75; N -6.14 5.37 16.90; N -7.80 8.10 16.90; N -1.58 2.61 16.90; Al -1.62 4.44 17.41; Al -6.19 7.23 17.42; Al -7.70 4.42 17.42; Al -4.51 4.40 17.45; Al -3.23 1.69 17.45; Al -7.77 9.99 17.45; Al -3.10 7.15 17.53; Nb -1.63 2.38 19.45; Nb -5.90 5.45 19.45; Nb -7.99 8.26 19.46; Nb -2.82 4.63 20.15; Nb -5.44 8.14 20.17; Nb -7.27 3.31 20.17; Nb -4.66 2.68 21.01; Nb -3.11 7.15 21.12"}}, "notes_on_the_results": {"doubts": ["In this stack, the top electrode's plane 1, counted from the film, rearranged, with atoms 0.7 Å (rms) from its crystal's sites."]}, "run_times": ["r²SCAN+rVV10 relaxation of the film's bulk crystal in VASP (4 atoms): 126 s on 32 vCPUs (AMD EPYC).", "r²SCAN+rVV10, PBEsol, LDA, RPBE, TASK band edges of the film's bulk crystal in VASP (4 atoms): 22 s on 32 vCPUs (AMD EPYC).", "HSE06 band edges of the film's bulk crystal in VASP (4 atoms): 49 s on 32 vCPUs (AMD EPYC).", "r²SCAN+rVV10 Berry phases and PBEsol optical permittivity of the film's bulk crystal in VASP (4 atoms): 206 s on 32 vCPUs (Intel Xeon).", "r²SCAN+rVV10 relaxation of an electrode's bulk crystal in VASP (2 atoms): 360 s on 16 vCPUs (AMD EPYC).", "search for an interface's structure with the learned potential PET-MAD, 2 runs (83 atoms): 262 to 402 s each on 32 vCPUs (AMD EPYC, Intel Xeon).", "first relaxation of a capacitor with the learned potential PET-MAD, 8 runs (111 to 139 atoms): 14 to 20 s each on 8 vCPUs (AMD EPYC, Intel Xeon).", "r²SCAN+rVV10 relaxation of a capacitor in VASP, with steps from PET-MAD, 8 runs (111 to 139 atoms): 1,256 to 3,193 s each on 32 vCPUs (AMD EPYC, Intel Xeon).", "r²SCAN+rVV10 single point of a capacitor in VASP, with Bader charges by critic2 (139 atoms): 878 s on 32 vCPUs (Intel Xeon).", "PBEsol, LDA, RPBE single points of a capacitor in VASP (139 atoms): 857 s on 32 vCPUs (Intel Xeon).", "PBEsol single point of a capacitor in VASP (139 atoms): 556 s on 32 vCPUs (AMD EPYC).", "r²SCAN+rVV10 single point of a capacitor with spin in VASP (139 atoms): 3,495 s on 32 vCPUs (Intel Xeon).", "TASK single point of a capacitor in VASP (139 atoms): 784 s on 32 vCPUs (Intel Xeon).", "r²SCAN+rVV10 band edges and Berry phase of a crystal that repeats the film's middle in VASP (4 atoms): 57 s on 32 vCPUs (AMD EPYC)."]}